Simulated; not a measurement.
{"formula": "ZnAsF5", "space_group": "C2/c", "property": "band gap under pressure", "method": {"name": "r²SCAN, from cells of slightly less and more volume with the shape and atoms relaxed, at 0 K", "program": "dft", "known_error": "In our tests of r²SCAN on nine mostly stiff crystals without moments, the gap's dE/d ln V was on average 1.0 eV from the measured one and its dE/dP 7 meV per GPa, though a soft crystal's error per GPa can be many times that."}, "notes": ["The remaining notes are on the crystal's structure and ground state.", "The gap of a halide in r²SCAN is typically 25 to 35% too narrow, by our tests."], "caution": "Some of these results are doubtful; see the notes after them.", "values": {"gap_slope_with_pressure_meV_per_GPa": null, "gap_slope_with_log_volume_eV": null, "least_direct_gap_slope_with_log_volume_eV": null, "hydrostatic_bulk_modulus_GPa": 20.6}, "structure": {"cell": {"a": 7.144, "b": 7.391, "c": 7.218, "beta": 102.6}, "sites": [["Zn", "4a", 0, 0, 0], ["As", "4e", 0, 0.441, 0.25], ["F", "4e", 0, 0.9152, 0.25], ["F", "8f", 0.1027, 0.2704, 0.1307], ["F", "8f", 0.2216, 0.4242, 0.4632]], "relaxed_in": "r²SCAN", "starting_structure": "a calculated one from the Alexandria database"}, "ground_state": {"method": "r²SCAN", "program": "dft", "energy_above_hull_meV_per_atom": 96, "band_gap_eV": 5.29, "magnetic_order": "none"}, "notes_on_the_results": {"notes": ["With 2% less and more volume (steps of 0.02 in ln V), and the shape and atoms relaxed, the pressure changes by +0.45 and −0.37 GPa, which is a bulk modulus of 20.6 GPa. Each 1% of volume changes a by 0.66%, b by 0.25% and c by 0.24%, and the angles too.", "The r²SCAN gap changes by +5 meV when squeezed and by −92 meV when stretched. Those make no single slope. The squeezed side alone gives a dE/d ln V of −0.25 eV and the stretched side −4.62, and neither counts as a result.", "The least direct gap changes by −7 meV when squeezed and by −56 meV when stretched. Those make no single slope. The squeezed side alone gives a dE/d ln V of 0.33 eV and the stretched side −2.80, and neither counts as a result.", "The remaining notes are on the crystal's structure and ground state.", "The crystal's relaxation moved far from the starting structure."]}, "run_times": {"this_property": ["r²SCAN relaxation in a fixed cell, 9 runs (14 atoms, 240 k-points): from 7 s (1 step) to 20 s (7 steps) on 16 vCPUs (AMD EPYC), summing to 2.0 min.", "r²SCAN single point with band energies, 3 runs (14 atoms, 50 k-points): from 11 s to 16 s (both of those: bands at 47 k-points) on 4 vCPUs (AMD EPYC), summing to 38 s.", "Together these used 35 vCPU-minutes."]}}